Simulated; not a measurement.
{"formula": "Sr2OsH6", "space_group": "Fm-3m", "property": "surface energy and band edges", "of": {"face": "(1 1 1)", "termination": "Sr, with 3 H at 0.10 Å beneath it as cut"}, "method": {"name": "r²SCAN on a slab, with HSE06 for the band edges that are marked so", "program": "dft", "known_error": "In our tests on ten faces, ionisation energies were on average 0.4 eV off in HSE06 and 0.8 in r²SCAN, and up to 1.1 and 1.7 too low (MgO), and seven faces' affinities 0.3 and 0.4 eV off on average, and up to 0.9 and 1.2; the surface energy is untested."}, "notes": ["The cut breaks 23.9 Sr–H (2.70 Å) bonds per nm², for the two new faces together.", "The slab is bare and stoichiometric. A learned potential (PET-OMat) chose its cut and starting positions, from which r²SCAN relaxed it, with its middle held. A reconstruction may have been missed.", "The remaining notes are on the crystal's structure and ground state.", "The gap in r²SCAN is typically 20 to 30% too narrow, by our tests.", "With spin–orbit coupling a gap in r²SCAN is usually too narrow, so it needn't be nearer the real one than the gap without."], "values": {"surface_energy_J_per_m2": 0.55, "ionisation_energy_eV": 3.35, "electron_affinity_eV": 0.57, "ionisation_energy_hse06_eV": 3.94, "electron_affinity_hse06_eV": 0.27, "tensile_surface_stress_averaged_over_directions_N_per_m": 1.1, "outer_atoms_move_out_from_slab_middle_A": {"Sr": -0.1}}, "structure": {"cell": {"a": 7.617}, "sites": [["Sr", "8c", 0.25, 0.25, 0.25], ["Os", "4a", 0, 0, 0], ["H", "24e", 0.2263, 0, 0]], "relaxed_in": "r²SCAN", "starting_structure": "a calculated one from the Materials Project", "slab": {"atoms": 45, "thickness_A": 22.0, "surface_cell": {"a": 5.39, "b": 5.39, "gamma": 120.0}}}, "ground_state": {"method": "r²SCAN", "program": "dft", "energy_above_hull_meV_per_atom": 0, "magnetic_order": "none"}, "notes_on_the_results": {"notes": ["The values leave out spin–orbit coupling, which takes the crystal's gap from 2.78 to 2.53 eV, and can move both band edges."]}, "run_times": {"this_property": ["The learned potential PET-OMat, first guess at the structure, which DFT may not use (9 atoms): 12 s on 4 vCPUs (AMD EPYC).", "The learned potential PET-OMat, screening and relaxations of candidate slabs, 3 runs (at most 128 atoms): from 46 s (1 face) to 3.8 min (8 faces) on 16 vCPUs (AMD EPYC), summing to 6.0 min.", "r²SCAN relaxation in a fixed cell (27 atoms, 9 k-points, cell with vacuum, 5 steps): 19 s on 4 vCPUs (Intel Xeon).", "r²SCAN relaxation in a fixed cell, 5 runs (9 k-points, cell with vacuum): from 15 s (45 atoms, 2 steps) to 25 s (54 atoms, 5 steps) on 16 vCPUs, summing to 95 s.", "r²SCAN single point, 9 runs: from 7 s (9 atoms, 96 k-points) to 32 s (54 atoms, 3 k-points, cell with vacuum) on 4 vCPUs (Intel Xeon), summing to 2.7 min.", "r²SCAN single point, 3 runs (cell with vacuum): from 10 s (54 atoms, 8 k-points) to 14 s (81 atoms, 8 k-points) on 16 vCPUs, summing to 35 s.", "r²SCAN single point with band energies, 3 runs (cell with vacuum): from 10 s (45 atoms, 16 k-points, bands at 12 k-points) to 60 s (54 atoms, 12 k-points, bands at 22 k-points) on 16 vCPUs, summing to 2.1 min.", "r²SCAN single point with band energies, 2 runs (9 atoms, bands at 1 k-point): 5 s (5×5×5 k-mesh) and 5 s (4×4×4 k-mesh) on 4 vCPUs (Intel Xeon).", "HSE06 single point with band energies (9 atoms, 5×5×5 k-mesh, bands at 2 k-points): 5 s on 16 vCPUs (AMD EPYC).", "HSE06 single point, 3 runs (cell with vacuum): from 16 s (36 atoms, 6 k-points) to 89 s (54 atoms, 3 k-points) on 16 vCPUs, summing to 2.2 min.", "Together these used 3.6 vCPU-hours.", "These runs were for 3 cuts of its faces together."]}}